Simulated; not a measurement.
{"formula": "Ca2Cu2Ge3", "space_group": "Cmcm", "property": "Bader charges", "method": {"name": "r²SCAN, with Bader's analysis of the density", "program": "our DFT code", "known_error": "In our tests on over 100 crystals, our DFT code's and VASP's mean charges of an element differed by 0.01 e in the median, and by about 0.3 e at most, in perchlorates, where our DFT code's match a calculation with all the electrons."}, "notes": ["Sites are numbered by element in the order of the structure's list, and are given only where an element's atoms differ by 0.05 e or more.", "A Bader charge is not an oxidation state: in a salt it's usually smaller, and in an alloy it also counts how the atoms share the space.", "Our own script averages the atoms' charges, and gives any maximum of the density on a bond between two like atoms of a non-metal or metalloid to those atoms.", "Electrons between the atoms, as in an electride, count as an atom's unless the density has a maximum there."], "values": {"mean_charges_e": {"Ca": 1.37, "Cu": -0.18, "Ge": -0.8}, "charges_of_unlike_sites_e": {"Ge1": -0.71, "Ge2": -0.84}, "mean_basin_volumes_Å3": {"Ca": 13.5, "Cu": 15.9, "Ge": 24.5}}, "structure": {"cell": {"a": 4.301, "b": 18.21, "c": 6.749}, "sites": [["Ca", "4c", 0, 0.0564, 0.25], ["Ca", "4c", 0, 0.84, 0.25], ["Cu", "8f", 0, 0.311, 0.5641], ["Ge", "4c", 0, 0.2256, 0.25], ["Ge", "8f", 0, 0.4375, 0.0686]], "relaxed_in": "r²SCAN", "starting_structure": "a calculated one from the Alexandria database"}, "ground_state": {"method": "r²SCAN", "program": "our DFT code", "energy_above_hull_meV_per_atom": 32, "magnetic_order": "none"}, "run_times": {"this_property": ["Our DFT code, r²SCAN single point with Bader charges (14 atoms, 360 k-points): 29 s on 16 vCPUs (Intel Xeon)."]}}